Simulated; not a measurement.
{"formula": "Rb4AuBr7", "space_group": "C2/m", "property": "orbital make-up of the electronic states", "method": {"name": "r²SCAN+rVV10, with Löwdin's projections of the states", "program": "our DFT code", "known_error": "In our tests on 61 crystals, our DFT code and VASP agreed within 0.05 eV on a centre and 1 point on a share nine times in ten, but another choice of orbitals often changes a share by 10 to 60% of itself, and typically moves a centre by 0.1 eV, or by 0.3 for an early metal's d and 0.7 for a metal's p."}, "notes": ["Our DFT code projects the states on free atoms' orbitals, made orthogonal by Löwdin's method, and our own script averages over energy, so counts and shares are approximate.", "A shell's centre is the mean energy of the middle 80% of its filled states, over all its element's atoms, and its marks are the means around their 10% and 90% points. Its count includes its share of the bonds, so a formally empty shell has one too.", "Energies are from the Fermi level, and states are counted down to −12 eV, or −17 for Rb 4p and Br 4p. A shell may have gaps between its marks, so its centre is a mean and needn't be a level. Weight in a distant band can pull a mark far out, and the centre too.", "Densities of states are of both spins, and are converged to about 5%, except beside narrow peaks and in dips. Those at the Fermi level are averaged over about 0.1 eV, so beside a steep edge they take in its tail.", "The empty d shell of Rb isn't projected on, though those of Ca, Sr and Ba are. So the other atoms' figures take in part of that weight, and can read up to about a fifth higher than they would beside one of those three.", "The rest of the states lies in shells that aren't named, such as most elements' outer s, or in no orbital, as between the atoms. Most metals' empty p shells aren't projected on, so their neighbours' counts and shares take in part of that weight.", "These states are calculated without spin–orbit coupling, which would split Au 5d, Br 4p and Rb 4p."], "caution": "Some of these results are doubtful; see the notes after them.", "structure": {"cell": {"a": 16.941, "b": 5.493, "c": 11.055, "beta": 119.06}, "sites": [["Rb", "4i", 0.2802, 0, 0.7019], ["Rb", "4i", 0.4472, 0, 0.2617], ["Au", "2a", 0, 0, 0], ["Br", "2b", 0, 0.5, 0], ["Br", "4i", 0.0702, 0, 0.2523], ["Br", "4i", 0.2387, 0, 0.9892], ["Br", "4i", 0.3472, 0, 0.4527]], "relaxed_in": "r²SCAN+rVV10", "starting_structure": "a calculated one from the Alexandria database"}, "values": {"filled_shells": {"Rb 4p": {"electrons_per_atom": 6.0, "centre_eV": -10.33, "lower_mark_eV": -10.4, "upper_mark_eV": -10.2}, "Au 5d": {"electrons_per_atom": 9.5, "centre_eV": -3.91, "lower_mark_eV": -5.6, "upper_mark_eV": -2.0}, "Br 4p": {"electrons_per_atom": 5.5, "centre_eV": -2.33, "lower_mark_eV": -4.6, "upper_mark_eV": -1.4}}, "states_at_the_fermi_level_per_eV_per_atom": 0.063, "mean_states_per_eV_per_atom_in_ranges_from_the_fermi_level": {"−1.5 to 0 eV": 0.52, "−0.3 to 0 eV": 0.044, "0 to 0.3 eV": 0.068, "0 to 1.5 eV": 0.074}, "shares_at_the_fermi_level_percent": {"Br 4p": 65, "Au 5d": 31, "the rest": 4}, "states_at_the_fermi_level_per_eV_per_atom_of_its_element": {"Au 5d": 0.23, "Br 4p": 0.07}}, "ground_state": {"method": "r²SCAN+rVV10", "program": "our DFT code", "energy_above_hull_meV_per_atom": 69, "magnetic_order": "none"}, "notes_on_the_results": {"notes": ["Averaged over about 0.1 eV, the curve that gives the ranges' means has 0.001 at its own Fermi level, so the figures at the Fermi level depend much on how the states are smeared and sampled.", "Within 1.5 eV of the Fermi level the density of states, per eV and atom and averaged over about 0.1 eV, is highest (3.00) at −1.45 eV. It stays above half of that from −1.68 to −1.27 eV, which reaches beyond those 1.5 eV. Unaveraged, it is under 0.002, as in a gap or a very light band, from about −0.27 to +0.18 eV.", "The remaining notes are on the crystal's structure and ground state.", "The ground state's bands, in r²SCAN+rVV10, touch or overlap only slightly, and that functional can close a real gap."]}, "run_times": {"this_property": ["Our DFT code, r²SCAN+rVV10 single point with density of states (12 atoms, 6×6×6 k-mesh, 14×14×14 k-mesh for the density of states): 4.5 min on 16 vCPUs (Intel Xeon)."]}}